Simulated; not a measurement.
{"formula": "CaMg2Ag4Zn", "space_group": "R-3m", "property": "orbital make-up of the electronic states", "method": {"name": "r²SCAN, with Löwdin's projections of the states", "program": "our DFT code", "known_error": "In our tests on 61 crystals, our DFT code and VASP agreed within 0.05 eV on a centre and 1 point on a share nine times in ten, but another choice of orbitals often changes a share by 10 to 60% of itself, and typically moves a centre by 0.1 eV, or by 0.3 for an early metal's d and 0.7 for a metal's p."}, "notes": ["Our DFT code projects the states on free atoms' orbitals, made orthogonal by Löwdin's method, and our own script averages over energy, so counts and shares are approximate.", "A shell's centre is the mean energy of the middle 80% of its filled states, over all its element's atoms, and its marks are the means around their 10% and 90% points. Its count includes its share of the bonds, so a formally empty shell has one too.", "In our tests against measurement (in arXiv:1505.05245 and arXiv:2007.11150), r²SCAN put the d states of Zn and Cd 1.6 to 3.2 eV too high.", "Energies are from the Fermi level, and states are counted down to −12 eV, or −17 for Zn 3d. A shell may have gaps between its marks, so its centre is a mean and needn't be a level. Weight in a distant band can pull a mark far out, and the centre too.", "Densities of states are of both spins, and are converged to about 5%, except beside narrow peaks and in dips. Those at the Fermi level are averaged over about 0.1 eV, so beside a steep edge they take in its tail.", "The empty d shell of Ca is projected on for the shares, and not for the counts.", "The d shell of Ca is wide enough to take in part of the neighbours' states, so its weight at the Fermi level can be too high."], "caution": "Some of these results are doubtful; see the notes after them.", "structure": {"cell": {"a": 4.619, "c": 25.781}, "sites": [["Ca", "3a", 0, 0, 0], ["Mg", "6c", 0, 0, 0.2397], ["Ag", "6c", 0, 0, 0.1298], ["Ag", "6c", 0, 0, 0.3993], ["Zn", "3b", 0, 0, 0.5]], "relaxed_in": "r²SCAN", "starting_structure": "a calculated one from the Alexandria database"}, "values": {"filled_shells": {"Ag 4d": {"electrons_per_atom": 9.9, "centre_eV": -5.27, "lower_mark_eV": -6.0, "upper_mark_eV": -4.6}, "Zn 3d": {"electrons_per_atom": 10.0, "centre_eV": -7.67, "lower_mark_eV": -7.8, "upper_mark_eV": -7.0}}, "states_at_the_fermi_level_per_eV_per_atom": 0.33, "mean_states_per_eV_per_atom_in_ranges_from_the_fermi_level": {"−1.5 to 0 eV": 0.33, "−0.3 to 0 eV": 0.34, "0 to 0.3 eV": 0.36, "0 to 1.5 eV": 0.36}, "shares_at_the_fermi_level_percent": {"Ca 3d": 20, "Ag 4d": 4, "the rest": 75}, "states_at_the_fermi_level_per_eV_per_atom_of_its_element": {"Ca 3d": 0.54, "Ag 4d": 0.029, "Zn 3d": 0.004}}, "ground_state": {"method": "r²SCAN", "program": "our DFT code", "energy_above_hull_meV_per_atom": 88, "magnetic_order": "none"}, "notes_on_the_results": {"notes": ["Within 1.5 eV of the Fermi level the density of states, per eV and atom and averaged over about 0.1 eV, is highest (0.41) at +1.40 eV. Within 1.5 eV of the Fermi level it is lowest (0.28) at the lower end of that range.", "The rest of the states lies in shells that aren't named, such as most elements' outer s, or in no orbital, as between the atoms. At the Fermi level it is so large that the named shells are a poor description. Most metals' empty p shells aren't projected on, so their neighbours' counts and shares take in part of that weight."]}, "run_times": {"this_property": ["Our DFT code, r²SCAN single point with density of states, 2 runs (8 atoms, 9×9×9 k-mesh, 17×17×17 k-mesh for the density of states): 21 to 23 s each on 16 vCPUs (AMD EPYC).", "Of these, the runs added for the analysis of the shells (methods run: r²SCAN) used 5.6 vCPU-minutes.", "Of these, the runs added for the analysis of the Fermi level (methods run: r²SCAN) used 6.1 vCPU-minutes.", "A calculation may also rest on runs that weren't added for it."]}}